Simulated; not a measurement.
{"defect": "interstitial O", "place": "3.4 Å into the amorphous HfO₂ from interface 2, amorphous InGa₃Zn₂O₈ over amorphous HfO₂", "stack": "amorphous HfO₂ on amorphous InGa₃Zn₂O₈", "series": ["interstitial O in a stack of amorphous HfO₂ on amorphous InGa₃Zn₂O₈, by its depth at interface 2, amorphous InGa₃Zn₂O₈ over amorphous HfO₂"], "model": "The clean cell has 260 atoms and is 11.0 × 11.0 Å in the plane. It repeats 14 Å of amorphous InGa₃Zn₂O₈ and 12 Å of amorphous HfO₂, with no vacuum. The periodic stack has 14 Å of amorphous InGa₃Zn₂O₈ and 12 Å of amorphous HfO₂, with two abrupt interfaces and no hydrogen. Both glasses were melted and quenched together, with walls to keep their cations from mixing, on the learned potential NEP89, and then annealed on the learned potential PET-MAD, while a restraint kept the layers from polarising along the normal. This one was chosen from 8 that r²SCAN relaxed, by their energies, gaps, built-in fields and odd coordinations. It was quenched as InGaZnO₄, and Ga then replaced half of the In, evenly in depth and on the sites with fewer neighbours. r²SCAN aged it by keeping whichever of 601 local disturbances lowered it, and relaxed its atoms and its period at a fixed area. The glass rearranged on that replacement, with atoms moving by up to 2.3 Å, so a site may have other neighbours than in the InGaZnO₄ stack. It is one model of many possible local structures.", "method": "Plane-wave PAW DFT in our DFT code, with waves that fade out about a cutoff of 510 eV and end at 561, the one k-point (¼, ¼, ¼) and 0.01 eV of Gaussian smearing. The meta-GGA r²SCAN and the screened hybrid HSE06 each relaxed all the atoms, at a fixed lattice. The learned potential PET-MAD, which knows no charge, relaxed 76 starts near this site and proposed 30 forms. Rough neutral single points, and then the relaxed states' orbitals, suggested which charges could be stable with the Fermi level between about -0.2 and 4.5 eV on HSE06's scale below. No charge past ±4 was tried, nor past ±2 in a cell that differs from the clean one only by an O atom or an added H. r²SCAN relaxed the likeliest forms, and some that were built by rule, with the charge +2, +1, 0, −1 or −2. In each charge that it held, it also relaxed any new form among the lowest two that another learned potential found from those forms and 32 or more distortions. That search had two rounds, whose starts and forms are counted together, repeats included. The second had more and other distortions, and handed up to twice as many forms to r²SCAN. HSE06 relaxed the lowest of them and further starts, with the charge +2, +1, 0, −1 or −2. Each charge's lowest state was then solved again, in every functional, with a free spin and a search for lower electronic states. A charge counts only if it stays at the defect. Its periodic images are removed by this study's own solution of Komsa and Pasquarello's model, with a Gaussian charge and a fitted dipole between layers of calculated permittivity, lined up at the far atoms. As a check, HSE06 relaxed each state again in a cell of twice the area, without that search. A layer's band edges are calculated apart, in the same functional on a k-mesh, and lined up by the potential at its inner atoms. They are the bulk material's, and lack a thin layer's confinement, though a monolayer's are those of the lone sheet. A crystal's have r²SCAN's shift from spin–orbit coupling, which nothing else has, and a glass's lie in the tails of its bands. No energy has vibrations or temperature.", "known_errors": "Against 10 measured levels of dangling bonds at Si and SiC under SiO₂, HSE06 was 0.58 eV off on average (28% of the gap). That failed our check, as it did no better between like cases than predicting no change. On Si its +1/0 levels were on average 0.31 eV too low (28%), and its 0/−1 levels 0.13 eV too high (12%). On SiC those of a C adatom over a second-layer C, which may not be the measured centre, were 2.01 eV too high (62%). Against 46 measured levels of main-group defects in bulk crystals, placed in the middle of such stacks' channels, HSE06 gave a value for 43, and was 0.13 eV off on average (7% of the gap). That missed our marks, but beat predicting no change between like cases. Against 24 measured levels of transition metals placed likewise, HSE06 was 0.18 eV off on average (13% of the gap). That passed our check. Against 9 measured levels in insulators, which are less surely assigned, HSE06 gave a value for 7, and was 0.54 eV off on average (8% of the insulator's calculated gap), mostly too low. That missed our marks, but beat predicting no change between like cases. Against 36 measured valence offsets at insulators, HSE06 was 0.73 eV off on average (36% of their size), mostly too low. That missed our marks, but beat predicting no change between like cases. HSE06's isotropic hyperfine couplings were a median of 22% from 9 measured ones. That missed our marks, but beat predicting no change between like cases. A 4×4 k-mesh moved r²SCAN's formation energies of seven defects by up to 0.03 eV (about 1%) in a stack on Si that is 12 Å wide, and a Si vacancy's by 0.18 eV (about 5%) in one of 11 Å. The search for forms had one round unless the method says two, and it can miss a lower one, above all in a glass. After one round, a harder search put some charge over 0.1 eV lower in r²SCAN in 18 of 70 random defects, by 0.55 eV on average (19% of those formation energies) and up to 1.3. After two, a third round did so in 8 of 50 others, by 0.47 eV on average (23% of those formation energies) and up to 1.0. A state with fewer than two unpaired electrons had our DFT code's light search for lower electronic states, and its standard one lowered none of 180 such states. In 139 defects, VASP's r²SCAN levels on the same structures differed by 0.02 eV on average (0.8% of the first layer's HSE06 gap).", "notes": ["In charge +2 the atoms ended in different forms in HSE06 and r²SCAN, so part of their difference is one of structure.", "In HSE06's charge +1 the stack has rebonded well beyond the defect, and an atom over 5 Å away has moved by over 1 Å. Its energy and levels include that rearrangement.", "In HSE06's charge +2 two separate pairs of anions have bonded to each other (O106–O256 and O200–O261). A neutral interstitial makes one such peroxide, and the second takes the two holes. A level that makes it may be the stack's own, and the search reaches it beside only some defects.", "In HSE06's charge −1 and −2 the added atom has displaced one of the stack's own, which leaves O199 as the interstitial. ", "A cell of twice the area moves HSE06's energy of charge +2 by -0.16 eV, so the values aren't converged to better than that.", "In a cell of twice the area, charge +1 relaxed to other bonds, which is part of its change there.", "The defect may have further levels in its own layer's wider gap, since a charge whose orbital lies in the bands of amorphous InGa₃Zn₂O₈ can't be kept on it here.", "A level within about 1 eV of an edge of amorphous HfO₂ may be that of a carrier which the glass traps by itself, beside the defect.", "In charge −1 it lies 6.1 Å into the amorphous HfO₂ from interface 1, amorphous InGa₃Zn₂O₈ under amorphous HfO₂.", "In charge −2 it lies 6.1 Å into the amorphous HfO₂ from interface 1, amorphous InGa₃Zn₂O₈ under amorphous HfO₂.", "In HSE06 the valence band of amorphous HfO₂ reaches into the gap of amorphous InGa₃Zn₂O₈, to 0.09 eV, so a level or a Fermi level under that lies in that band."], "conventions": "Edges, levels and orbitals count from each functional's own valence edge of amorphous InGa₃Zn₂O₈, where that layer comes nearest to the defect. A formation energy has the Fermi level there, and exchanges atoms with O₂ molecules. Atoms keep their numbers in the clean stack. The near atoms' places count from the defect's centre, with z across the layers. Each is at its periodic image nearest that, so a bond may cross the cell's edge. An IAO charge is an atom's charge in our DFT code's intrinsic atomic orbitals. A distortion includes any shift of whole layers against each other, which so small a cell can exaggerate.", "band_edges_eV": {"HSE06": {"amorphous InGa₃Zn₂O₈": {"valence": 0.0, "conduction": 2.86}, "amorphous HfO₂": {"valence": 0.09, "conduction": 5.64}}, "HISS": {"amorphous InGa₃Zn₂O₈": {"valence": 0.0, "conduction": 3.81}, "amorphous HfO₂": {"valence": 0.15, "conduction": 6.5}}, "TASK": {"amorphous InGa₃Zn₂O₈": {"valence": 0.0, "conduction": 2.71}, "amorphous HfO₂": {"valence": -0.06, "conduction": 5.26}}, "r²SCAN": {"amorphous InGa₃Zn₂O₈": {"valence": 0.0, "conduction": 1.71}, "amorphous HfO₂": {"valence": -0.05, "conduction": 4.4}}}, "lowest held charges as the Fermi level rises through the gap of amorphous InGa₃Zn₂O₈": {"HSE06": ["+2", "+1", "−2"], "HISS": ["+2", "+1", "−2"], "TASK": ["+1", "−2"], "r²SCAN": ["+1", "0", "−2"]}, "charge_transition_levels": [{"charges": "+2/+1", "eV": {"HSE06": 0.74, "HISS": 1.12, "TASK": -0.39, "r²SCAN": -0.13}, "against amorphous InGa₃Zn₂O₈": {"in the gap": ["HSE06", "HISS"], "under the valence edge": ["TASK", "r²SCAN"]}, "in_HSE06": {"both_charges_can_be_the_lowest": true, "mass_weighted_distortion_angstrom_root_u": 12.5, "note": "The two charges differ in their bonds, so the distortion and any relaxation energy include that rebonding, which may have a barrier.", "from the edges of amorphous InGa₃Zn₂O₈, eV": {"over_valence": 0.74, "under_conduction": 2.12}, "from the edges of amorphous HfO₂, eV": {"over_valence": 0.65, "under_conduction": 4.9}, "eV in a cell of twice the area": 0.94}}, {"charges": "+1/0", "eV": {"HSE06": 1.54, "HISS": 2.27, "TASK": 0.64, "r²SCAN": 0.5}, "against amorphous InGa₃Zn₂O₈": {"in the gap": ["HSE06", "HISS", "TASK", "r²SCAN"]}, "in_HSE06": {"both_charges_can_be_the_lowest": false, "mass_weighted_distortion_angstrom_root_u": 22.7, "note": "The two charges differ in their bonds, so the distortion and any relaxation energy include that rebonding, which may have a barrier.", "from the edges of amorphous InGa₃Zn₂O₈, eV": {"over_valence": 1.54, "under_conduction": 1.32}, "from the edges of amorphous HfO₂, eV": {"over_valence": 1.45, "under_conduction": 4.1}, "at the fixed atoms of charge +1": {"vertical_level_eV": 3.31, "relaxation_energy_eV": 1.77}, "eV in a cell of twice the area": 1.57}}, {"charges": "+1/−2", "eV": {"HSE06": 1.51, "HISS": 2.08, "TASK": 0.53, "r²SCAN": 0.52}, "against amorphous InGa₃Zn₂O₈": {"in the gap": ["HSE06", "HISS", "TASK", "r²SCAN"]}, "in_HSE06": {"both_charges_can_be_the_lowest": true, "mass_weighted_distortion_angstrom_root_u": 29.4, "note": "The two charges differ in their bonds, so the distortion and any relaxation energy include that rebonding, which may have a barrier.", "from the edges of amorphous InGa₃Zn₂O₈, eV": {"over_valence": 1.51, "under_conduction": 1.35}, "from the edges of amorphous HfO₂, eV": {"over_valence": 1.42, "under_conduction": 4.13}, "eV in a cell of twice the area": 1.49}}, {"charges": "0/−1", "eV": {"HSE06": 1.75, "HISS": 2.23, "TASK": 0.68, "r²SCAN": 0.65}, "against amorphous InGa₃Zn₂O₈": {"in the gap": ["HSE06", "HISS", "TASK", "r²SCAN"]}, "in_HSE06": {"both_charges_can_be_the_lowest": false, "mass_weighted_distortion_angstrom_root_u": 22.4, "note": "The two charges differ in their bonds, so the distortion and any relaxation energy include that rebonding, which may have a barrier.", "from the edges of amorphous InGa₃Zn₂O₈, eV": {"over_valence": 1.75, "under_conduction": 1.11}, "from the edges of amorphous HfO₂, eV": {"over_valence": 1.67, "under_conduction": 3.89}, "eV in a cell of twice the area": 1.69}}, {"charges": "0/−2", "eV": {"HSE06": 1.5, "HISS": 1.99, "TASK": 0.48, "r²SCAN": 0.54}, "against amorphous InGa₃Zn₂O₈": {"in the gap": ["HSE06", "HISS", "TASK", "r²SCAN"]}}, {"charges": "−1/−2", "eV": {"HSE06": 1.24, "HISS": 1.75, "TASK": 0.27, "r²SCAN": 0.42}, "against amorphous InGa₃Zn₂O₈": {"in the gap": ["HSE06", "HISS", "TASK", "r²SCAN"]}, "in_HSE06": {"both_charges_can_be_the_lowest": false, "mass_weighted_distortion_angstrom_root_u": 4.8, "from the edges of amorphous InGa₃Zn₂O₈, eV": {"over_valence": 1.24, "under_conduction": 1.62}, "from the edges of amorphous HfO₂, eV": {"over_valence": 1.15, "under_conduction": 4.4}, "at the fixed atoms of charge −1": {"vertical_level_eV": 2.96, "relaxation_energy_eV": 1.72}, "eV in a cell of twice the area": 1.2}}], "U = E(q+1) + E(q−1) − 2E(q), in eV, by q": {"+1": {"HSE06": 0.8, "HISS": 1.15, "TASK": 1.03, "r²SCAN": 0.63}, "0": {"HSE06": 0.21, "HISS": -0.03, "TASK": 0.04, "r²SCAN": 0.15}, "−1": {"HSE06": -0.52, "HISS": -0.48, "TASK": -0.4, "r²SCAN": -0.23}}, "charge_states": [{"charge": "+2", "formation_energy_eV": {"HSE06": -1.22, "HISS": -2.41}, "in_HSE06": {"net_spin_moment_mu_B": 0, "atoms": [{"atom": "O261", "bonds_angstrom": {"O200": 1.468, "Hf142": 2.137, "Hf151": 2.171}, "bond_angles_degrees": [66.7, 79.2, 125.8], "iao_charge": -0.41}, {"atom": "Ga6", "bonds_angstrom": {"O118": 1.869, "O234": 1.894, "O203": 1.924, "O75": 1.982, "O240": 2.07}, "iao_charge": 1.08, "iao_charge_in_the_clean_stack": 1.07}, {"atom": "O93", "bonds_angstrom": {"In24": 2.119, "In32": 2.119, "In37": 2.144}, "bond_angles_degrees": [99.4, 101.5, 138.8], "iao_charge": -0.87, "iao_charge_in_the_clean_stack": -0.83}, {"atom": "Ga13", "bonds_angstrom": {"O102": 1.853, "O206": 1.869, "O110": 1.908, "O222": 1.914, "O231": 2.197}, "iao_charge": 1.05, "iao_charge_in_the_clean_stack": 1.02}, {"atom": "O107", "bonds_angstrom": {"Ga7": 1.967, "Ga10": 1.989, "Hf152": 2.068}, "bond_angles_degrees": [94.1, 102.2, 106.3], "iao_charge": -0.79, "iao_charge_in_the_clean_stack": -0.79}, {"atom": "In32", "bonds_angstrom": {"O230": 2.071, "O93": 2.119, "O70": 2.196, "O75": 2.221, "O233": 2.256, "O231": 2.292}, "iao_charge": 1.22, "iao_charge_in_the_clean_stack": 1.19}, {"atom": "O192", "bonds_angstrom": {"Hf151": 1.954, "Hf155": 2.06, "Hf152": 2.324}, "bond_angles_degrees": [98.3, 100.4, 150.0], "iao_charge": -0.74, "iao_charge_in_the_clean_stack": -0.81}, {"atom": "In38", "bonds_angstrom": {"O203": 2.143, "O134": 2.155, "O133": 2.168, "O228": 2.184, "O123": 2.276, "O62": 2.337}, "iao_charge": 1.22, "iao_charge_in_the_clean_stack": 1.2}], "new_bonds_angstrom": {"Ga10–O231": 2.13, "In32–O233": 2.26, "Ga35–O186": 2.08, "Zn44–O67": 2.17, "O67–Hf155": 2.13, "O106–Hf162": 2.23, "O106–O256": 1.47, "Hf142–O261": 2.14, "Hf151–O261": 2.17, "Hf152–O184": 2.23, "O200–O261": 1.47}, "broken_bonds_angstrom": {"Ga6–O93": 2.6, "Ga13–O107": 2.65, "In32–O192": 3.15, "In38–O98": 2.61, "Ga40–O123": 2.57, "Zn44–O134": 2.59, "Zn50–O96": 2.55, "O67–Hf141": 3.08, "O67–Hf145": 4.03, "O106–Hf151": 3.83, "O125–Hf155": 3.15, "Hf153–O184": 3.42}, "largest_move_of_a_host_atom_angstrom": {"within 5 Å": 1.34, "beyond": 0.66}, "included_correction_for_periodic_images_eV": 0.22, "near_atoms_angstrom": {"O247": [-1.0, 0.74, -0.09], "O106": [0.18, -1.31, 1.18], "Hf162": [-0.05, 0.8, 1.86], "O219": [1.47, 1.35, 0.36], "Hf166": [0.37, 1.74, -1.33], "O256": [-0.99, -1.31, 2.07], "O92": [-0.3, 0.59, -2.81], "O261": [2.4, -1.85, -0.34], "Hf156": [-3.0, 0.52, -0.57], "Hf142": [0.65, -2.95, -0.88], "O87": [1.04, -1.81, -2.58], "O183": [-2.96, -1.55, -0.05], "O194": [2.59, 0.58, -2.12], "O126": [-0.55, 3.43, -0.61], "O199": [-1.17, -2.84, -1.74], "O125": [0.92, 0.04, 3.47], "O204": [0.83, 2.58, 2.45], "Hf155": [0.31, -2.94, 2.67], "O200": [2.97, -3.19, -0.55], "O192": [2.33, -2.91, 2.31], "Hf151": [3.85, -2.42, 1.18], "O230": [0.8, -2.7, 4.65], "O70": [2.18, -0.66, 5.86], "Hf152": [2.83, -5.17, 2.57], "O102": [1.56, 2.17, 5.99], "In32": [2.72, -2.74, 5.43], "O107": [3.05, 4.43, 4.07], "Ga7": [4.67, 3.46, 3.51], "O110": [-0.06, 4.37, 5.22], "O233": [3.88, -4.15, 4.11], "O62": [-3.97, -4.11, 4.26], "O75": [4.84, -2.08, 5.35], "Ga13": [1.53, 4.01, 6.21], "O231": [2.01, -4.86, 5.96], "O234": [-3.76, -2.31, 6.64], "O134": [-2.19, -4.52, 6.3], "O228": [-3.12, 3.48, 6.75], "In37": [2.84, -0.67, 7.93], "O133": [5.49, 4.13, 5.04], "O93": [2.89, -2.78, 7.54], "O222": [3.33, 4.14, 6.85], "Ga10": [3.96, 5.36, 5.58], "In38": [-3.99, 5.34, 6.01], "O240": [4.97, -0.76, 7.46], "O206": [0.96, 4.55, 7.91], "Ga6": [5.46, -2.74, 7.11], "In24": [1.79, -4.52, 8.03], "O203": [5.24, -4.52, 6.4], "O123": [-4.1, 5.3, 8.28], "O118": [5.41, -3.16, 8.93]}}, "change of HSE06's formation energy in a cell of twice the area, eV": -0.16, "higher_forms_without_the_electronic_search": {"HSE06": [{"eV_higher": 0.1, "net_spin_moment_mu_B": 0, "new_bonds_angstrom": {"Ga10–O231": 2.15, "In32–O233": 2.24, "Ga35–O186": 2.07, "Zn44–O67": 2.16, "O67–Hf155": 2.13, "O106–Hf162": 2.27, "O106–O261": 1.28, "Hf142–O261": 2.19, "Hf152–O184": 2.2}, "broken_bonds_angstrom": {"Ga6–O93": 2.62, "Ga13–O107": 2.66, "In32–O192": 3.24, "In38–O98": 2.59, "Ga40–O123": 2.57, "Zn44–O134": 2.68, "Zn50–O96": 2.63, "O67–Hf141": 2.96, "O67–Hf145": 4.02, "O106–Hf142": 3.08, "O106–Hf151": 3.47, "O125–Hf155": 3.21, "Hf153–O184": 3.46}}], "r²SCAN": [{"eV_higher": 0.09, "net_spin_moment_mu_B": 0, "new_bonds_angstrom": {"Ga10–O231": 2.18, "In32–O233": 2.28, "Ga35–O186": 2.07, "Zn44–O67": 2.22, "O67–Hf155": 2.14, "O106–Hf162": 2.25, "O106–O256": 1.51, "Hf142–O261": 2.14, "Hf151–O261": 2.18, "Hf152–O184": 2.24, "O200–O261": 1.5}, "broken_bonds_angstrom": {"Ga6–O93": 2.53, "Ga13–O107": 2.58, "In32–O192": 3.04, "O67–Hf141": 3.11, "O67–Hf145": 4.05, "O106–Hf151": 3.8, "O125–Hf155": 3.07, "Hf153–O184": 3.43}}, {"eV_higher": 0.17, "net_spin_moment_mu_B": 0, "new_bonds_angstrom": {"Ga10–O231": 2.19, "In32–O233": 2.25, "Ga35–O186": 2.09, "Zn44–O67": 2.24, "O67–Hf155": 2.14, "O106–Hf162": 2.26, "O106–O261": 1.29, "Hf142–O261": 2.17, "Hf152–O184": 2.21}, "broken_bonds_angstrom": {"Ga6–O93": 2.52, "Ga13–O107": 2.59, "In32–O192": 3.13, "Zn44–O134": 2.46, "Zn50–O96": 2.48, "O67–Hf141": 2.98, "O67–Hf145": 4.03, "O106–Hf142": 3.07, "O106–Hf151": 3.52, "O125–Hf155": 3.16, "Hf153–O184": 3.45}}]}}, {"charge": "+1", "formation_energy_eV": {"HSE06": -0.48, "HISS": -1.29, "r²SCAN": 0.37}, "in_HSE06": {"net_spin_moment_mu_B": 1, "atoms": [{"atom": "O261", "bonds_angstrom": {"O106": 1.287, "Hf142": 2.17}, "bond_angles_degrees": [121.0], "iao_charge": -0.2}, {"atom": "O106", "bonds_angstrom": {"O261": 1.287, "Hf162": 2.262, "Hf155": 2.356}, "bond_angles_degrees": [104.8, 117.5, 125.0], "iao_charge": -0.19, "iao_charge_in_the_clean_stack": -0.8}, {"atom": "Ga6", "bonds_angstrom": {"O118": 1.876, "O234": 1.89, "O203": 1.918, "O75": 1.97, "O240": 2.089}, "iao_charge": 1.08, "iao_charge_in_the_clean_stack": 1.07}, {"atom": "O93", "bonds_angstrom": {"In24": 2.115, "In32": 2.135, "In37": 2.145}, "bond_angles_degrees": [99.2, 101.8, 138.6], "iao_charge": -0.87, "iao_charge_in_the_clean_stack": -0.83}, {"atom": "Ga13", "bonds_angstrom": {"O102": 1.856, "O206": 1.874, "O110": 1.9, "O222": 1.908, "O231": 2.208}, "iao_charge": 1.04, "iao_charge_in_the_clean_stack": 1.02}, {"atom": "O107", "bonds_angstrom": {"Ga10": 1.987, "Ga7": 2.007, "Hf152": 2.073}, "bond_angles_degrees": [93.4, 102.6, 105.8], "iao_charge": -0.8, "iao_charge_in_the_clean_stack": -0.79}, {"atom": "In32", "bonds_angstrom": {"O230": 2.075, "O93": 2.135, "O70": 2.191, "O75": 2.233, "O233": 2.233, "O231": 2.286}, "iao_charge": 1.21, "iao_charge_in_the_clean_stack": 1.19}, {"atom": "O192", "bonds_angstrom": {"Hf151": 1.959, "Hf155": 2.122, "Hf152": 2.283}, "bond_angles_degrees": [98.4, 103.7, 147.9], "iao_charge": -0.75, "iao_charge_in_the_clean_stack": -0.81}], "new_bonds_angstrom": {"Ga10–O231": 2.14, "In32–O233": 2.23, "Ga35–O186": 2.11, "Zn44–O67": 2.14, "O67–Hf155": 2.24, "O106–Hf162": 2.26, "O106–O261": 1.29, "O120–Hf142": 2.82, "Hf142–O261": 2.17, "Hf152–O184": 2.21}, "broken_bonds_angstrom": {"Ga6–O93": 2.61, "Ga13–O107": 2.63, "In32–O192": 3.2, "In38–O98": 2.56, "Zn44–O134": 2.7, "Zn50–O96": 2.65, "O67–Hf141": 2.83, "O67–Hf145": 4.01, "O106–Hf142": 3.04, "O106–Hf151": 3.3, "O125–Hf155": 3.04, "Hf153–O184": 3.45}, "largest_move_of_a_host_atom_angstrom": {"within 5 Å": 1.25, "beyond": 1.19}, "hirshfeld_spins": {"O261": 0.45, "O106": 0.44}, "hyperfine_couplings_MHz": [{"atom": "O106", "isotope": "O-17", "isotropic": -50.3, "principal_values": [-221.8, 33.5, 37.5]}, {"atom": "O261", "isotope": "O-17", "isotropic": -42.8, "principal_values": [-210.1, 38.8, 43.0]}, {"atom": "O256", "isotope": "O-17", "isotropic": -14.3, "principal_values": [-33.9, -4.6, -4.4]}, {"atom": "Hf142", "isotope": "Hf-177", "isotropic": -7.7, "principal_values": [-8.5, -7.6, -6.9]}], "localised_orbitals": [{"eV": 2.79, "spin": "down", "filling": 0.0, "share_on_the_near_atoms": 0.96, "largest_shares": {"O261": 0.41, "O106": 0.41}}], "included_correction_for_periodic_images_eV": 0.04, "near_atoms_angstrom": {"O247": [-1.01, 0.75, -0.01], "O261": [1.02, -1.15, -0.16], "O106": [0.91, -1.05, 1.12], "Hf162": [-0.12, 0.79, 1.93], "O219": [1.47, 1.46, 0.35], "Hf166": [0.33, 1.79, -1.27], "O92": [-0.27, 0.59, -2.78], "O256": [-1.15, -1.25, 2.3], "Hf156": [-2.99, 0.53, -0.54], "O183": [-2.86, -1.53, -0.06], "O87": [1.2, -1.77, -2.68], "Hf142": [0.99, -3.08, -1.14], "O194": [2.71, 0.54, -2.15], "O126": [-0.55, 3.49, -0.55], "O199": [-1.02, -2.89, -1.84], "O125": [0.93, 0.02, 3.49], "O204": [0.82, 2.55, 2.52], "Hf155": [0.25, -2.79, 2.56], "O192": [2.34, -2.93, 2.24], "Hf151": [3.88, -2.48, 1.11], "O230": [0.84, -2.7, 4.54], "O70": [2.17, -0.68, 5.87], "Hf152": [2.8, -5.14, 2.56], "O102": [1.52, 2.17, 5.99], "In32": [2.73, -2.74, 5.4], "O107": [3.0, 4.45, 4.06], "Ga7": [4.65, 3.44, 3.5], "O110": [-0.08, 4.4, 5.19], "O233": [3.9, -4.13, 4.1], "Ga13": [1.5, 4.02, 6.18], "O75": [4.86, -2.09, 5.37], "O231": [1.98, -4.84, 5.92], "O234": [-3.75, -2.35, 6.77], "In37": [2.81, -0.68, 7.92], "O93": [2.86, -2.79, 7.54], "O222": [3.29, 4.14, 6.83], "Ga10": [3.93, 5.37, 5.56], "O240": [4.94, -0.78, 7.48], "O206": [0.93, 4.54, 7.89], "In24": [1.73, -4.51, 8.0], "Ga6": [5.44, -2.78, 7.12], "O203": [5.2, -4.56, 6.45], "O118": [5.37, -3.17, 8.95]}}, "change of HSE06's formation energy in a cell of twice the area, eV": 0.04, "higher_forms_without_the_electronic_search": {"r²SCAN": [{"eV_higher": 0.27, "net_spin_moment_mu_B": 1, "new_bonds_angstrom": {"Ga10–O231": 2.17, "In32–O233": 2.22, "Ga35–O186": 2.09, "Zn44–O67": 2.13, "O67–Hf155": 2.26, "O106–O261": 1.34, "Hf152–O184": 2.21, "Hf155–O261": 2.81, "Hf162–O261": 2.38}, "broken_bonds_angstrom": {"Ga6–O93": 2.54, "Ga13–O107": 2.56, "In32–O192": 3.16, "Zn44–O134": 2.47, "O67–Hf141": 3.01, "O67–Hf145": 4.07, "O106–Hf155": 3.4, "Hf153–O184": 3.51}}, {"eV_higher": 0.33, "net_spin_moment_mu_B": 1, "new_bonds_angstrom": {"Ga10–O231": 2.14, "In32–O233": 2.22, "Ga35–O186": 2.06, "Zn44–O67": 2.11, "O67–Hf155": 2.3, "O106–Hf162": 2.27, "Hf142–O261": 2.18, "Hf152–O184": 2.25, "Hf177–O261": 2.75, "O200–O261": 1.46}, "broken_bonds_angstrom": {"Ga6–O93": 2.68, "Ga13–O107": 2.62, "In32–O192": 3.31, "Zn44–O134": 2.67, "Zn50–O96": 2.6, "O67–Hf141": 2.87, "O67–Hf145": 4.01, "O106–Hf151": 3.54, "Hf142–O200": 3.03, "Hf153–O184": 3.34}}, {"eV_higher": 0.45, "net_spin_moment_mu_B": 1, "new_bonds_angstrom": {"Ga10–O231": 2.12, "Ga35–O186": 2.08, "Zn44–O67": 2.1, "O67–Hf155": 2.36, "O106–Hf162": 2.33, "O106–O261": 1.47, "Hf142–O261": 2.11, "Hf151–O261": 2.25, "Hf152–O184": 2.23}, "broken_bonds_angstrom": {"Ga13–O107": 2.46, "In32–O192": 2.89, "Ga40–O123": 2.55, "Zn44–O134": 2.51, "O67–Hf141": 2.97, "O67–Hf145": 4.05, "O106–Hf151": 3.31, "Hf153–O184": 3.49}}]}}, {"charge": "0", "formation_energy_eV": {"HSE06": 1.06, "HISS": 0.98, "r²SCAN": 0.87}, "in_HSE06": {"net_spin_moment_mu_B": 0, "atoms": [{"atom": "O261", "bonds_angstrom": {"O247": 1.458, "Hf162": 2.141, "Hf166": 2.239}, "bond_angles_degrees": [72.4, 73.2, 110.1], "iao_charge": -0.42}, {"atom": "Hf162", "bonds_angstrom": {"O125": 1.99, "O204": 2.033, "O99": 2.049, "O256": 2.11, "O261": 2.141, "O247": 2.215}, "iao_charge": 1.54, "iao_charge_in_the_clean_stack": 1.59}, {"atom": "O219", "bonds_angstrom": {"Hf145": 1.965, "Hf166": 2.066, "Hf158": 2.2}, "bond_angles_degrees": [105.7, 119.1, 120.5], "iao_charge": -0.74, "iao_charge_in_the_clean_stack": -0.76}], "new_bonds_angstrom": {"Hf158–O219": 2.2, "Hf162–O261": 2.14, "Hf166–O261": 2.24, "O247–O261": 1.46}, "broken_bonds_angstrom": {"Hf162–O219": 3.33}, "largest_move_of_a_host_atom_angstrom": {"within 5 Å": 0.84, "beyond": 0.21}, "included_correction_for_periodic_images_eV": -0.01, "near_atoms_angstrom": {"O261": [0.0, 0.0, 0.0], "O247": [-1.17, 0.87, 0.0], "Hf162": [-0.29, 0.64, 2.02], "Hf166": [0.46, 1.76, -1.3], "O106": [1.45, -1.83, 1.01], "O219": [2.12, 1.56, -0.08], "O256": [-1.2, -1.26, 2.21], "O92": [-0.41, 0.63, -2.72], "Hf142": [0.84, -2.82, -0.76], "O87": [1.09, -1.7, -2.48], "O204": [0.72, 2.4, 2.06], "O199": [-1.14, -2.72, -1.63], "Hf156": [-3.3, -0.66], "O183": [-3.05, -1.51, -0.04], "O194": [2.56, 0.6, -2.27], "O126": [-0.58, 3.43, -0.66], "O125": [0.93, -0.06, 3.43], "O99": [-1.92, 1.5, 2.92], "Hf145": [2.52, 2.97, 1.22], "Hf158": [4.06, 0.95, -0.92]}}, "change of HSE06's formation energy in a cell of twice the area, eV": 0.07, "higher_forms_without_the_electronic_search": {"HSE06": [{"eV_higher": 0.05, "net_spin_moment_mu_B": 0, "new_bonds_angstrom": {"O64–Hf173": 2.09, "O89–Hf174": 2.33, "O136–Hf147": 2.63, "Hf142–O261": 2.02, "Hf159–O199": 2.15, "Hf175–O261": 2.15, "Hf180–O261": 2.13, "O199–O217": 1.46}, "broken_bonds_angstrom": {"O64–Hf180": 3.26, "O89–Hf173": 3.02, "O109–Hf147": 3.17, "Hf142–O199": 4.07, "Hf154–O217": 2.89, "Hf159–O214": 3.07}}], "r²SCAN": [{"eV_higher": 0.09, "net_spin_moment_mu_B": 0, "new_bonds_angstrom": {"O64–Hf173": 2.09, "O89–Hf174": 2.32, "O136–Hf147": 2.6, "Hf142–O261": 2.02, "Hf159–O199": 2.16, "Hf175–O261": 2.15, "Hf180–O261": 2.14, "O199–O217": 1.49}, "broken_bonds_angstrom": {"O64–Hf180": 3.27, "O89–Hf173": 3.01, "O109–Hf147": 3.18, "Hf142–O199": 4.07, "Hf154–O217": 2.86, "Hf159–O214": 3.08}}, {"eV_higher": 0.13, "net_spin_moment_mu_B": 0, "new_bonds_angstrom": {"Hf142–O261": 2.75, "Hf162–O261": 2.23, "Hf166–O261": 2.33, "O247–O261": 1.48}}, {"eV_higher": 0.35, "net_spin_moment_mu_B": 0, "new_bonds_angstrom": {"O64–Hf173": 2.18, "O89–Hf174": 2.41, "O136–Hf147": 2.8, "Hf142–O261": 2.55, "Hf166–O261": 2.27, "Hf180–O261": 2.66, "O247–O261": 1.49}, "broken_bonds_angstrom": {"O64–Hf180": 3.09, "O89–Hf173": 2.85, "O109–Hf147": 3.12}}, {"eV_higher": 0.41, "net_spin_moment_mu_B": 0, "new_bonds_angstrom": {"O87–Hf166": 2.48, "O87–O261": 1.48, "Hf177–O261": 2.18, "Hf180–O261": 2.2}, "broken_bonds_angstrom": {"O87–Hf177": 3.08}}, {"eV_higher": 0.84, "net_spin_moment_mu_B": 0, "new_bonds_angstrom": {"Hf158–O261": 2.04, "Hf177–O261": 2.16, "O194–O261": 1.48}}]}}, {"charge": "−1", "formation_energy_eV": {"HSE06": 2.81, "HISS": 3.21, "r²SCAN": 1.52}, "in_HSE06": {"net_spin_moment_mu_B": 1, "atoms": [{"atom": "O261", "bonds_angstrom": {"Hf142": 2.016, "Hf180": 2.134, "Hf175": 2.164}, "bond_angles_degrees": [105.2, 109.2, 134.9], "iao_charge": -0.77}, {"atom": "O199", "bonds_angstrom": {"Hf159": 2.11, "Hf175": 2.164, "Hf180": 2.286}, "bond_angles_degrees": [103.8, 114.4, 134.7], "iao_charge_in_the_clean_stack": -0.8}, {"atom": "O217", "bonds_angstrom": {"Hf160": 2.203, "Hf175": 2.256, "Hf154": 2.311, "Hf159": 2.373}, "bond_angles_degrees": [99.4, 100.3, 101.8, 108.0, 118.5, 125.6], "iao_charge": -0.72, "iao_charge_in_the_clean_stack": -0.81}, {"atom": "O64", "bonds_angstrom": {"Hf146": 2.074, "Hf173": 2.091, "Hf159": 2.241}, "bond_angles_degrees": [99.0, 99.7, 161.2], "iao_charge": -0.8, "iao_charge_in_the_clean_stack": -0.82}, {"atom": "Hf180", "bonds_angstrom": {"O139": 2.095, "O239": 2.098, "O87": 2.103, "O261": 2.134, "O246": 2.223, "O92": 2.26, "O199": 2.286}, "iao_charge": 1.61, "iao_charge_in_the_clean_stack": 1.6}, {"atom": "O89", "bonds_angstrom": {"Hf147": 2.064, "Hf172": 2.145, "Hf174": 2.344}, "bond_angles_degrees": [96.9, 128.1, 134.6], "iao_charge": -0.82, "iao_charge_in_the_clean_stack": -0.81}, {"atom": "Hf173", "bonds_angstrom": {"O139": 2.023, "O136": 2.061, "O64": 2.091, "O229": 2.098, "O210": 2.139, "O243": 2.369}, "iao_charge": 1.54, "iao_charge_in_the_clean_stack": 1.55}, {"atom": "O109", "bonds_angstrom": {"Zn60": 1.924, "Hf171": 1.945, "Hf170": 2.093}, "bond_angles_degrees": [97.0, 121.7, 139.8], "iao_charge": -0.91, "iao_charge_in_the_clean_stack": -0.94}], "new_bonds_angstrom": {"O64–Hf173": 2.09, "O89–Hf174": 2.34, "O136–Hf147": 2.6, "Hf142–O261": 2.02, "Hf159–O199": 2.11, "Hf175–O261": 2.16, "Hf180–O261": 2.13}, "broken_bonds_angstrom": {"O64–Hf180": 3.18, "O89–Hf173": 2.95, "O109–Hf147": 3.15, "Hf142–O199": 3.95, "Hf159–O214": 3.11}, "largest_move_of_a_host_atom_angstrom": {"within 5 Å": 1.79, "beyond": 0.57}, "hirshfeld_spins": {"O199": 0.63, "O217": 0.27}, "hyperfine_couplings_MHz": [{"atom": "O199", "isotope": "O-17", "isotropic": -50.5, "principal_values": [-269.7, 58.5, 59.5]}, {"atom": "O217", "isotope": "O-17", "isotropic": -88.5, "principal_values": [-183.7, -41.4, -40.4]}, {"atom": "Hf154", "isotope": "Hf-177", "isotropic": 9.1, "principal_values": [6.5, 6.7, 14.2]}, {"atom": "O239", "isotope": "O-17", "isotropic": -5.5, "principal_values": [-14.1, -1.3, -1.2]}], "localised_orbitals": [{"eV": 2.7, "spin": "down", "filling": 0.0, "share_on_the_near_atoms": 0.65, "largest_shares": {"O199": 0.57, "O217": 0.24}}], "included_correction_for_periodic_images_eV": 0.01, "near_atoms_angstrom": {"O247": [-1.08, 0.69, -0.04], "Hf162": [-0.17, 0.7, 1.81], "O219": [1.39, 1.37, 0.37], "Hf166": [0.35, 1.8, -1.33], "O106": [1.52, -1.71, 1.03], "O256": [-1.18, -1.2, 2.08], "O92": [-0.35, 0.49, -2.68], "O261": [-0.93, -2.43, -1.12], "Hf142": [0.98, -2.86, -0.63], "Hf156": [-3.09, 0.51, -0.54], "O87": [1.15, -1.79, -2.44], "O194": [2.54, 0.61, -2.12], "O125": [0.92, -0.26, 3.33], "O126": [-0.63, 3.41, -0.54], "O183": [-3.19, -1.53, -0.06], "O204": [0.8, 2.35, 2.58], "Hf180": [-0.84, -1.67, -3.11], "O246": [-2.7, -0.59, -2.53], "Hf175": [-2.84, -3.4, -0.81], "O139": [-1.32, -4.78], "O199": [-2.2, -3.49, -2.88], "O239": [-0.07, -3.01, -4.52], "O217": [-4.2, -2.91, -2.55], "Hf160": [-4.71, -0.89, -3.25], "O243": [-3.78, 0.32, -4.73], "Hf154": [4.69, -3.69, -2.05], "O64": [-2.73, -2.83, -5.39], "Hf173": [-2.56, -0.96, -6.31], "Hf170": [2.69, -0.67, -6.5], "Hf159": [-3.53, -4.53, -4.15], "Hf146": [-1.11, -3.8, -6.26], "O229": [-1.1, -2.03, -7.37], "O210": [-1.53, 0.36, -7.64], "Hf172": [-5.38, 1.56, -5.43], "Hf174": [-1.92, 2.31, -7.37], "O89": [-4.08, 1.43, -7.13], "O136": [-4.29, -1.51, -7.29], "O109": [3.99, -2.02, -7.43], "Hf171": [5.32, -3.02, -6.42], "Zn60": [3.1, -2.06, -9.13], "Hf147": [-5.43, 0.53, -8.41]}}, "change of HSE06's formation energy in a cell of twice the area, eV": 0.0, "higher_forms_without_the_electronic_search": {"r²SCAN": [{"eV_higher": 0.84, "net_spin_moment_mu_B": 1, "new_bonds_angstrom": {"O64–Hf173": 2.16, "O89–Hf174": 2.43, "O136–Hf147": 2.75, "Hf142–O261": 2.14, "Hf166–O261": 2.35, "Hf180–O261": 2.29}, "broken_bonds_angstrom": {"O64–Hf180": 3.19, "O89–Hf173": 2.86, "O109–Hf147": 3.08}}, {"eV_higher": 1.13, "net_spin_moment_mu_B": 1, "new_bonds_angstrom": {"O64–Hf173": 2.19, "O89–Hf174": 2.38, "Hf142–O261": 2.09, "Hf162–O261": 2.22}, "broken_bonds_angstrom": {"O64–Hf180": 2.88, "O89–Hf173": 2.89, "O109–Hf147": 3.1}}]}}, {"charge": "−2", "formation_energy_eV": {"HSE06": 4.05, "HISS": 4.96, "r²SCAN": 1.94}, "in_HSE06": {"net_spin_moment_mu_B": 0, "atoms": [{"atom": "O261", "bonds_angstrom": {"Hf142": 1.998, "Hf175": 2.143, "Hf180": 2.158}, "bond_angles_degrees": [100.9, 105.1, 135.6], "iao_charge": -0.76}, {"atom": "O64", "bonds_angstrom": {"Hf173": 2.091, "Hf146": 2.096, "Hf159": 2.225}, "bond_angles_degrees": [99.4, 100.0, 160.5], "iao_charge": -0.81, "iao_charge_in_the_clean_stack": -0.82}, {"atom": "Hf180", "bonds_angstrom": {"O199": 2.09, "O239": 2.097, "O139": 2.114, "O87": 2.116, "O261": 2.158, "O246": 2.239, "O92": 2.484}, "iao_charge": 1.6, "iao_charge_in_the_clean_stack": 1.6}, {"atom": "O89", "bonds_angstrom": {"Hf147": 2.052, "Hf172": 2.172, "Hf174": 2.331}, "bond_angles_degrees": [96.6, 127.0, 136.0], "iao_charge": -0.83, "iao_charge_in_the_clean_stack": -0.81}, {"atom": "Hf173", "bonds_angstrom": {"O139": 2.016, "O136": 2.069, "O64": 2.091, "O229": 2.117, "O210": 2.142, "O243": 2.33}, "iao_charge": 1.54, "iao_charge_in_the_clean_stack": 1.55}, {"atom": "O109", "bonds_angstrom": {"Zn60": 1.917, "Hf171": 1.951, "Hf170": 2.098}, "bond_angles_degrees": [97.5, 120.3, 140.2], "iao_charge": -0.92, "iao_charge_in_the_clean_stack": -0.94}, {"atom": "Hf147", "bonds_angstrom": {"O63": 1.978, "O91": 1.998, "O242": 2.014, "O89": 2.052, "O259": 2.251, "O136": 2.569}, "iao_charge": 1.53, "iao_charge_in_the_clean_stack": 1.51}, {"atom": "Hf142", "bonds_angstrom": {"O261": 1.998, "O135": 2.026, "O106": 2.091, "O87": 2.102, "O189": 2.116, "O200": 2.181}, "iao_charge": 1.53, "iao_charge_in_the_clean_stack": 1.58}], "new_bonds_angstrom": {"O64–Hf173": 2.09, "O89–Hf174": 2.33, "O136–Hf147": 2.57, "Hf142–O261": 2.0, "Hf159–O199": 2.04, "Hf175–O261": 2.14, "Hf180–O261": 2.16}, "broken_bonds_angstrom": {"O64–Hf180": 3.0, "O89–Hf173": 2.93, "O109–Hf147": 3.11, "Hf142–O199": 3.83, "Hf159–O214": 3.19}, "largest_move_of_a_host_atom_angstrom": {"within 5 Å": 1.74, "beyond": 0.56}, "included_correction_for_periodic_images_eV": 0.11, "near_atoms_angstrom": {"O247": [-1.09, 0.69, -0.03], "Hf162": [-0.17, 0.69, 1.8], "O219": [1.4, 1.36, 0.38], "Hf166": [0.37, 1.81, -1.34], "O106": [1.5, -1.69, 1.05], "O256": [-1.19, -1.2, 2.1], "O92": [-0.35, 0.53, -2.66], "O261": [-0.96, -2.38, -1.04], "Hf142": [0.93, -2.84, -0.6], "Hf156": [-3.09, -0.55], "O87": [1.06, -1.85, -2.45], "O194": [2.5, 0.63, -2.12], "O125": [0.91, -0.26, 3.35], "O126": [-0.63, 3.41, -0.53], "O204": [0.8, 2.34, 2.58], "O183": [-3.23, -1.54, -0.07], "Hf180": [-0.94, -1.84, -3.13], "O246": [-2.72, -0.62, -2.53], "O189": [0.2, -3.87, 1.09], "O200": [3.11, -2.95, -0.57], "Hf175": [-2.85, -3.39, -0.91], "O139": [-1.3, -0.53, -4.75], "O135": [0.82, -4.77, -1.23], "O199": [-2.09, -3.56, -2.85], "O239": [-0.03, -3.02, -4.6], "O243": [-3.77, 0.31, -4.75], "O64": [-2.7, -2.81, -5.36], "Hf173": [-2.54, -0.94, -6.28], "Hf159": [-3.46, -4.45, -4.06], "Hf170": [2.72, -0.66, -6.49], "Hf146": [-1.1, -3.81, -6.26], "O229": [-1.09, -2.03, -7.38], "O210": [-1.5, 0.37, -7.62], "Hf172": [-5.36, 1.58, -5.42], "Hf174": [-1.9, 2.31, -7.36], "O242": [4.45, 0.44, -6.74], "O89": [-4.04, 1.42, -7.14], "O136": [-4.26, -1.51, -7.29], "O109": [4.02, -2.0, -7.44], "Hf171": [5.33, -3.01, -6.41], "Zn60": [3.11, -2.07, -9.13], "Hf147": [-5.4, 0.51, -8.39], "O259": [3.9, -0.24, -9.65], "O63": [-4.32, -0.44, -9.75], "O91": [4.97, 2.23, -9.2]}}, "change of HSE06's formation energy in a cell of twice the area, eV": -0.04, "higher_forms_without_the_electronic_search": {"r²SCAN": [{"eV_higher": 1.6, "net_spin_moment_mu_B": 0, "new_bonds_angstrom": {"O64–Hf173": 2.27, "O87–Hf168": 2.34, "O136–Hf147": 2.6, "Hf142–O261": 2.03, "Hf166–O261": 2.19, "Hf171–O255": 2.57, "Hf180–O261": 2.15}, "broken_bonds_angstrom": {"O64–Hf180": 3.21, "O67–Hf145": 3.07}}, {"eV_higher": 1.69, "net_spin_moment_mu_B": 0, "new_bonds_angstrom": {"Zn49–O99": 2.11, "O106–Hf162": 2.2, "Hf142–O261": 2.0, "Hf158–O219": 2.6, "Hf162–O261": 2.13, "Hf166–O261": 2.29, "Hf178–O242": 2.58}, "broken_bonds_angstrom": {"O99–Hf162": 3.64}}]}}], "to_add_to_HSE06's_formation_energies_eV": {"with O from amorphous HfO₂ that is in equilibrium with the element Hf": 5.2}, "agreement_of_the_functionals": {"formation_energies_of_one_sign": "3 of 5"}, "run_times": ["r²SCAN relaxation in our DFT code, 34 runs (260 to 261 atoms): 171 to 2,054 s each on 16 vCPUs (AMD EPYC, AMD EPYC 9755, AMD EPYC 9R45, Intel Xeon, Intel Xeon 6975P-C).", "search of the defect's forms with the learned potential PET-MAD, 2 runs (261 atoms): 345 to 436 s each on 16 vCPUs (AMD EPYC).", "r²SCAN single point with a search for lower states in our DFT code, 8 runs (260 to 261 atoms): 201 to 1,595 s each on 32 vCPUs (AMD EPYC, AMD EPYC 9755, Intel Xeon).", "r²SCAN rough single points on the proposed forms in our DFT code, 8 runs (261 atoms): 114 to 415 s each on 16 vCPUs (AMD EPYC, Intel Xeon, Intel Xeon 6975P-C, Intel Xeon Platinum 8488C).", "relaxations with a learned potential, and not DFT, 10 runs (261 atoms): 8 to 25 s each on one shared H100.", "r²SCAN single point with a search for lower states in our DFT code (261 atoms): 18 s on one H100.", "HSE06 relaxation in our DFT code, 8 runs (260 to 261 atoms): 405 to 2,190 s each on 32 vCPUs (AMD EPYC, Intel Xeon).", "HSE06 single point with a search for lower states in our DFT code (260 atoms): 1,134 s on 32 vCPUs (AMD EPYC).", "HSE06 single point with a search for lower states in our DFT code, 8 runs (261 atoms): 60 to 237 s each on one H100.", "HISS single point with a search for lower states in our DFT code, 3 runs (261 atoms): 80 to 82 s each on one H100.", "HISS single point with a search for lower states in our DFT code, 3 runs (260 to 261 atoms): 1,857 to 2,762 s each on 32 vCPUs (Intel Xeon).", "TASK single point with a search for lower states in our DFT code, 6 runs (260 to 261 atoms): 197 to 697 s each on 32 vCPUs (AMD EPYC, Intel Xeon).", "HSE06 relaxation in our DFT code (520 atoms): 54 s on one H200.", "HSE06 relaxation in our DFT code, 5 runs (521 atoms): 67 to 203 s each on one H100."]}